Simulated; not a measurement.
{"formula": "Yb2Ru3Ga10", "space_group": "P4/mbm", "property": "Bader charges", "method": {"name": "r²SCAN, with Bader's analysis of the density", "program": "our DFT code", "known_error": "In our tests on over 100 crystals, our DFT code's and VASP's mean charges of an element differed by 0.01 e in the median, and by about 0.3 e at most, in perchlorates, where our DFT code's match a calculation with all the electrons."}, "notes": ["Sites are numbered by element in the order of the structure's list, and are given only where an element's atoms differ by 0.05 e or more.", "A Bader charge is not an oxidation state: in a salt it's usually smaller, and in an alloy it also counts how the atoms share the space.", "Our own script averages the atoms' charges, and gives any maximum of the density on a bond between two like atoms of a non-metal or metalloid to those atoms.", "Electrons between the atoms, as in an electride, count as an atom's unless the density has a maximum there.", "The values leave out spin–orbit coupling.", "The remaining notes are on the crystal's structure and ground state.", "r²SCAN binds trivalent Yb too weakly, by about 0.6 eV for each Yb atom beyond its usual error, and divalent YbCl₂ by 0.4, in our tests against measurement. It also puts Yb's filled 4f levels too high, which narrows the gap of a compound of divalent Yb or closes it."], "caution": "The crystal's structure or ground state is in some doubt; see the notes after the results.", "structure": {"cell": {"a": 8.807, "c": 6.37}, "sites": [["Yb", "4g", 0.1834, 0.6834, 0], ["Ru", "2a", 0, 0, 0], ["Ru", "4h", 0.1799, 0.6799, 0.5], ["Ga", "4f", 0, 0.5, 0.2883], ["Ga", "16l", 0.0599, 0.2063, 0.2927]], "relaxed_in": "r²SCAN", "starting_structure": "a measured one from the Crystallography Open Database"}, "values": {"mean_charges_e": {"Yb": 1.39, "Ru": -0.87, "Ga": -0.02}, "charges_of_unlike_sites_e": {"Ru1": -0.96, "Ru2": -0.83, "Ga1": -0.19, "Ga2": 0.03}, "mean_basin_volumes_Å3": {"Yb": 14.9, "Ru": 19.0, "Ga": 16.0}}, "ground_state": {"method": "r²SCAN", "program": "our DFT code", "energy_above_hull_meV_per_atom": 14, "magnetic_order": "antiferromagnetic", "kind_of_order_is_decided_in_this_method": false}, "notes_on_the_results": {"notes": ["The remaining notes are on the crystal's structure and ground state.", "The magnetic order is undecided, since the lowest states are too close to rank with confidence. DFT often gives a metal weak moments that the real one lacks, so this one's may not be real.", "Spin–orbit coupling takes the ground state's density of states at the Fermi level from 0.71 to 1.00 per eV per atom. So large a change may come from a sharp peak, and is then unreliable."]}, "run_times": {"this_property": ["Our DFT code, r²SCAN single point with Bader charges (60 atoms, 100 k-points, spin-polarised): 9.6 min on 16 vCPUs (Intel Xeon)."]}}